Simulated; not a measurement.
{"material": "amorphous In₃₅Si₃₀Sn₁₈Ga₁₇ oxide", "family": "amorphous oxide semiconductors", "design": {"base": "In", "second": "Si", "second_percent": 30, "third": "Sn", "third_percent": 18, "fourth": "Ga", "fourth_percent": 17}, "nominal_atomic_percent": {"Ga": 6.2, "In": 12.77, "O": 63.5, "Si": 10.95, "Sn": 6.57}, "method": "One cell of this glass, which learned potentials quenched from the melt and DFT then relaxed. One cell's values scatter about the glass's. Springs kept the hot anions from pairing. So fast a quench leaves more disorder than a real glass has, and the composition may really crystallise or unmix. VASP then calculated the cells in r²SCAN+rVV10 at one k-point, without spin. A cell counts as relaxed if no force is over 0.15 eV/Å. A learned potential proposes how the ions follow a strain or a field, and directions in which it slides are pinned. That can leave one cell's modulus a fifth too high. The moduli are Voigt's averages, an upper bound. Neighbours are counted within 1.32 times the cation's usual distance to its three nearest anions, and their means are over the cations. The mean bond length averages each kind of bond's median. The formation energy is from the elements' crystals and molecules, whose runs had their own cutoff and k-meshes, with no correction. The electrons' responses are plain r²SCAN's. The spectrum is of independent electrons on a finer mesh, with the empty bands raised by HSE06's shift. Tauc's line is fitted where α is 30,000 to 200,000 per cm, and no gap is given where it ends well below the cells' lowest transitions. The index is at 633 nm, from ε∞ in a finite field, with that spectrum's dispersion.", "check_against_measurements": {"summary": "Against measurements on dense films and bulk glasses of oxides and oxynitrides, this method's mean error, and its root-mean-square error in a change, were: density 1% low and 5% (45 cases); Young's modulus 18% low and 21% (29 cases); index 1% high and 3% (34 cases); dielectric constant κ 3% low and 37% (76 cases); Tauc gap 13% low and 23% (31 cases, and 1 with no value). Over amorphous materials of all sorts, they were 1% high and 2% for 50 bond lengths, and 1% high and 13% for 53 coordination numbers. No formation energy or thermal conductivity was compared.", "properties": {"density": {"bar": "met", "least_change_taken_as_resolved": "12%"}, "Young's modulus": {"bar": "missed, with an error in a change of 21% (23% among films), against a bar of 11% and 64% for predicting no change", "least_change_taken_as_resolved": "26%"}, "refractive index": {"bar": "missed, with an error in a change of 4.1% among films, against a bar of 3.5% and 19% for predicting no change", "least_change_taken_as_resolved": "7%"}, "dielectric constant κ": {"bar": "missed, with an error in a change of 37% (45% among films), against a bar of 15% and 90% for predicting no change", "least_change_taken_as_resolved": "57%"}, "mean bond length": {"bar": "missed, with an error in a change of 2.7% among films, against a bar of 2% and 22% for predicting no change", "least_change_taken_as_resolved": "4%"}, "mean coordination number": {"bar": "missed, with an error in a change of 13% (15% among films), against a bar of 10% and 69% for predicting no change", "least_change_taken_as_resolved": "17%"}}}, "atoms_in_the_cell": {"Ga": 5, "In": 13, "O": 63, "Si": 11, "Sn": 7}, "density_g_per_cm3": 5.328, "youngs_modulus_gpa": 113.498, "mean_coordination": 5.111, "mean_bond_length_angstrom": 1.981, "formation_energy_ev_per_atom": -2.184, "bulk_modulus_gpa": 92.834, "shear_modulus_gpa": 43.78, "failures": [], "structure_from_the_learned_potential": {"cubic_cell_side_angstrom": 10.752, "positions_angstrom": {"Ga": [[1.447, 0.258, 0.296], [6.768, 3.595, 3.707], [9.119, 10.434, 10.677], [8.716, 3.25, 0.169], [7.633, 6.467, 3.9]], "In": [[5.077, 1.682, 5.322], [1.069, 4.122, 6.108], [8.536, 4.908, 6.263], [6.255, 6.874, 7.815], [2.709, 2.707, 9.847], [2.205, 5.248, 1.631], [1.174, 5.682, 9.282], [9.286, 5.952, 0.896], [1.333, 8.376, 1.283], [10.681, 6.934, 3.766], [5.608, 5.209, 10.705], [10.649, 10.225, 8.003], [10.019, 3.36, 3.469]], "O": [[1.714, 4.322, 10.62], [10.708, 5.733, 7.445], [8.167, 9.781, 1.302], [2.312, 6.943, 0.052], [9.961, 8.303, 7.365], [3.724, 1.396, 3.508], [9.491, 10.661, 5.922], [1.795, 0.103, 7.808], [0.907, 1.934, 3.549], [4.231, 5.858, 1.457], [5.461, 0.805, 0.612], [4.985, 3.288, 6.91], [7.129, 2.096, 4.896], [2.722, 9.555, 0.177], [8.985, 6.794, 5.274], [6.194, 2.245, 9.167], [5.334, 8.0, 2.502], [1.278, 3.372, 8.127], [7.159, 8.772, 7.202], [3.909, 1.029, 9.047], [9.855, 3.191, 5.733], [6.441, 2.5, 2.234], [9.958, 1.535, 7.885], [8.45, 1.46, 0.388], [9.992, 8.934, 4.123], [6.124, 10.569, 3.353], [3.9, 9.244, 8.175], [2.711, 1.494, 0.83], [10.133, 6.838, 9.749], [0.528, 4.98, 4.216], [8.825, 6.958, 2.59], [4.005, 6.208, 4.085], [4.526, 6.943, 6.716], [8.596, 10.139, 8.905], [1.74, 10.321, 4.62], [2.704, 5.415, 6.406], [2.212, 8.068, 5.849], [0.076, 9.919, 10.154], [5.29, 7.166, 9.74], [4.125, 0.379, 6.448], [0.752, 1.702, 9.982], [8.246, 6.281, 7.956], [6.317, 5.606, 2.908], [1.928, 8.02, 3.304], [4.454, 3.445, 0.136], [8.294, 4.525, 4.065], [0.593, 10.286, 1.84], [5.904, 4.86, 8.65], [6.066, 10.295, 9.242], [7.673, 3.324, 7.363], [2.831, 3.538, 2.615], [9.811, 3.942, 1.503], [7.629, 4.801, 0.227], [9.154, 1.213, 3.269], [6.927, 8.318, 4.486], [5.039, 3.596, 4.292], [4.186, 9.179, 4.434], [6.551, 5.663, 5.827], [0.483, 6.47, 1.726], [2.589, 2.958, 5.302], [2.337, 7.139, 8.312], [7.044, 0.604, 7.06], [9.731, 3.668, 9.438]], "Si": [[3.373, 10.717, 7.767], [5.426, 0.938, 9.758], [5.642, 9.069, 3.703], [7.193, 10.151, 8.1], [2.918, 7.005, 6.808], [2.571, 8.945, 4.505], [10.749, 2.579, 8.846], [2.454, 2.447, 3.795], [4.922, 6.439, 2.792], [6.179, 3.402, 8.02], [9.727, 6.869, 8.143]], "Sn": [[4.387, 2.173, 1.722], [0.023, 0.017, 3.703], [4.609, 5.013, 5.623], [3.543, 8.142, 9.761], [8.539, 1.706, 6.327], [7.47, 0.695, 2.11], [8.652, 8.783, 5.662]]}}, "structure_relaxed_by_dft": {"cubic_cell_side_angstrom": 10.753, "positions_angstrom": {"Ga": [[1.441, 0.26, 0.3], [6.768, 3.604, 3.704], [9.126, 10.424, 10.686], [8.719, 3.249, 0.158], [7.636, 6.471, 3.886]], "In": [[5.08, 1.673, 5.317], [1.065, 4.131, 6.109], [8.53, 4.91, 6.254], [6.247, 6.872, 7.822], [2.715, 2.707, 9.849], [2.201, 5.25, 1.652], [1.17, 5.677, 9.289], [9.287, 5.949, 0.891], [1.315, 8.38, 1.27], [10.68, 6.937, 3.76], [5.608, 5.207, 10.714], [10.646, 10.231, 8.006], [10.022, 3.36, 3.466]], "O": [[1.738, 4.326, 10.631], [10.711, 5.738, 7.439], [8.157, 9.774, 1.311], [2.305, 6.947, 0.052], [9.953, 8.308, 7.363], [3.721, 1.388, 3.509], [9.494, 10.671, 5.902], [1.788, 0.122, 7.807], [0.901, 1.93, 3.551], [4.226, 5.859, 1.452], [5.464, 0.798, 0.616], [4.988, 3.276, 6.91], [7.133, 2.103, 4.901], [2.733, 9.563, 0.188], [8.987, 6.795, 5.275], [6.21, 2.234, 9.169], [5.339, 8.001, 2.502], [1.285, 3.375, 8.132], [7.159, 8.763, 7.207], [3.916, 1.03, 9.041], [9.858, 3.196, 5.731], [6.44, 2.502, 2.23], [9.953, 1.539, 7.889], [8.45, 1.449, 0.378], [9.991, 8.93, 4.13], [6.118, 10.577, 3.353], [3.882, 9.241, 8.183], [2.721, 1.489, 0.825], [10.129, 6.832, 9.746], [0.534, 4.984, 4.207], [8.826, 6.969, 2.576], [4.008, 6.197, 4.08], [4.529, 6.952, 6.715], [8.598, 10.141, 8.906], [1.735, 10.325, 4.614], [2.71, 5.412, 6.404], [2.202, 8.06, 5.841], [0.085, 9.893, 10.149], [5.294, 7.171, 9.755], [4.131, 0.368, 6.445], [0.742, 1.704, 9.993], [8.239, 6.282, 7.948], [6.317, 5.598, 2.894], [1.929, 8.023, 3.288], [4.466, 3.441, 0.138], [8.304, 4.534, 4.056], [0.568, 10.285, 1.842], [5.891, 4.856, 8.657], [6.064, 10.287, 9.242], [7.675, 3.328, 7.363], [2.83, 3.533, 2.617], [9.811, 3.941, 1.503], [7.627, 4.8, 0.225], [9.142, 1.212, 3.265], [6.931, 8.331, 4.487], [5.033, 3.59, 4.292], [4.185, 9.169, 4.438], [6.545, 5.661, 5.818], [0.475, 6.466, 1.722], [2.581, 2.953, 5.31], [2.343, 7.13, 8.317], [7.052, 0.595, 7.053], [9.745, 3.69, 9.434]], "Si": [[3.37, 10.721, 7.766], [5.43, 0.933, 9.76], [5.64, 9.073, 3.705], [7.193, 10.145, 8.101], [2.919, 7.007, 6.808], [2.567, 8.945, 4.499], [0.0, 2.583, 8.847], [2.45, 2.44, 3.8], [4.922, 6.44, 2.786], [6.18, 3.397, 8.024], [9.723, 6.869, 8.142]], "Sn": [[4.387, 2.17, 1.724], [0.009, 0.017, 3.712], [4.608, 5.008, 5.624], [3.545, 8.143, 9.775], [8.543, 1.713, 6.326], [7.466, 0.697, 2.106], [8.652, 8.778, 5.668]]}}, "run_times": ["melt and quench on the learned potential PET-MAD-S 1.6 (with VASP's single points, to correct its pressure), 6 runs (99 to 104 atoms): 3,013 to 6,318 s each on 16 vCPUs (AMD EPYC, Intel Xeon).", "r²SCAN+rVV10 relaxation in VASP, 6 runs (99 to 104 atoms): 968 to 8,436 s each on 16 vCPUs (AMD EPYC, Intel Xeon).", "r²SCAN response to a field in VASP, 4 runs (99 to 104 atoms): 2,046 to 2,713 s each on 16 vCPUs (AMD EPYC).", "r²SCAN+rVV10 force constants in VASP, 4 runs (99 to 104 atoms): 1,353 to 2,428 s each on 16 vCPUs (AMD EPYC, Intel Xeon).", "r²SCAN+rVV10 elastic constants in VASP, 6 runs (99 to 104 atoms): 2,534 to 3,708 s each on 16 vCPUs (AMD EPYC).", "HSE06 levels in VASP, 4 runs (99 to 104 atoms): 257 to 368 s each on 16 vCPUs (AMD EPYC, Intel Xeon).", "r²SCAN optical spectrum in VASP, 4 runs (99 to 104 atoms): 1,806 to 2,515 s each on 16 vCPUs (AMD EPYC, Intel Xeon)."]}